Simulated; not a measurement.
{"property": "adsorption energy", "adsorbate": "Hf(OiPr)4", "adsorbate_name": "tetraisopropoxohafnium", "adsorbate_formula": "C12H28HfO4", "surface": "bare Cu₂O(111)", "series": ["Adsorption of compounds of Hf on bare Cu₂O(111), changing the ligands"], "definition": "The energy of the slab with one adsorbate, less those of the relaxed clean slab and the free adsorbate, so that a negative one means binding. It has no zero-point, thermal or spin–orbit term.", "method": "Plane-wave PAW DFT, with a dipole correction and Gaussian smearing of 0.01 eV, extrapolated to none. r²SCAN+rVV10 relaxed the slabs at a cutoff of 570 eV with the Γ point. rev-vdW-DF2, RPBE-D3, HSE06-D3 and ωB97M-V are self-consistent single points on those structures, at 510 eV (570 for ωB97M-V). D3 is the dftd3 library's, with zero damping for RPBE and Becke–Johnson damping for HSE06. The free adsorbate is in a box, at Γ, relaxed from a conformer that the learned potential OrbMol chose. The DFT code's cutoffs are the middle of a smooth edge, and its single points have its search for lower electronic states. The slab's runs have no spin, and that with the adsorbate was tested for a magnetic state.", "slab": "The slab was cut from the bulk crystal, with 4 trilayers, of which the lowest 2 are held. Its back is bare and relaxed. Its cell has 32 O and 64 Cu, and one adsorbate on one side, which is 0.81 per nm².", "search": "The learned potential PET-MAD with D3 and another learned potential proposed poses from 240 starts and 48 further moves. DFT took a few steps in 10 trials, and went on to relax 4. The search was for the whole molecule, and didn't look for its reactions, whose products may lie much lower. Starts were put in contact, so a barrier may lie between the gas and a structure here.", "known_errors": "Against 25 measured energies of small molecules on bare MgO, TiO₂ and ZnO, r²SCAN+rVV10 passed our check. It missed them by 0.12 eV on average (20% of their mean), always binding too strongly, and changes between like cases by 0.08 eV (23%). The other methods' errors in the energies were 9% in rev-vdW-DF2, 17% in RPBE-D3, 24% in HSE06-D3 and 19% in ωB97M-V. None of those adsorbates had Hf, so this case counts as unchecked. In 76 adsorptions of molecules on silicon and, less often, its oxide and nitride, mostly weak ones, the mean differences from our values corrected to CCSD(T) were 8% (0.05 eV) for r²SCAN+rVV10, 10% for rev-vdW-DF2, 12% for ωB97M-V, 15% for RPBE-D3 and 17% for HSE06-D3. In 70 random cases, two searches that were at least as thorough as this one differed by over 0.05 eV in five (by up to 1.2 eV, or about 50%), and in a sixth only one of them found a minimum with the molecule whole. So a lower structure is missed in a few per cent or more. In 25 cases, 1.3 to 2 times the area moved the energy by 0.02 eV on average (1%), and 0.19 at most. In 27 cases on nine crystalline faces, a slab half as thick again moved it by 0.01 eV on average (1%) and 0.08 at most, but on rutile TiO₂(110) the thickness moved it by up to 0.3 eV (12%).", "notes": ["This is the stoichiometric face, whose singly bonded Cu have sunk sideways, 1.6 Å from their sites, and move easily. A face without them may be more stable, and wasn't tried.", "The energies count from a single molecule, but its vapour can be largely dimers or larger clusters, from which it would bind less strongly.", "Relaxed again without the adsorbate, the slab ended 0.11 eV below its first form in r²SCAN+rVV10, and the energies count from that lower one. The search was then made again on the lowered slab, and its counts are of that second one."], "adsorption_energy_eV": {"r²SCAN+rVV10": -3.99, "rev-vdW-DF2": -3.29, "RPBE-D3": -3.76, "HSE06-D3": -4.37, "ωB97M-V": -4.41}, "agreement": "The 5 functionals agree on the sign. They span 1.12 eV, or 28% of r²SCAN+rVV10's value.", "log10_of_the_desorption_rate_per_s": {"about": "Only an estimate, which takes the binding energy for the barrier. Its prefactor of 1e16 per second is assumed, and could be off by two or three powers of ten. Each 0.1 eV of error in the energy is about another, and r²SCAN+rVV10 mostly binds too strongly, so the true rate is probably higher, and may lie outside the range. A reaction may come first.", "150 °C": {"r²SCAN+rVV10": -32, "range_over_the_functionals": [-37, -23]}, "300 °C": {"r²SCAN+rVV10": -19, "range_over_the_functionals": [-23, -13]}}, "in_r²SCAN+rVV10": {"geometry": {"about": "A bond here is a distance within 0.4 Å of the sum of two covalent radii, or 0.3 Å with H.", "binding": "Its Hf is bonded to 1 O of the surface; 2 of its O are each bonded to 1 Cu of the surface.", "bonds_to_the_surface": {"adsorbate Hf (which had bonds to 4 O) to surface O (which had bonds to 3 Cu)": {"ang": [2.09], "bond_index_ICOBI": [0.6]}, "adsorbate O (which had bonds to 1 C and 1 Hf) to surface Cu (which had bonds to 1 O)": {"ang": [1.87, 1.88], "bond_index_ICOBI": [0.33, 0.32]}}, "height_of_its_lowest_O_over_the_outermost_O_ang": 1.27, "its_most_changed_bonds_free_and_adsorbed_ang": {"Hf–O": [[1.92, 2.132], [1.922, 2.118], [1.92, 1.939], [1.919, 1.93]], "C–O": [[1.405, 1.453], [1.404, 1.451], [1.404, 1.428], [1.404, 1.416]]}, "largest_move_in_the_slab_but_for_H_ang": {"Cu": 1.15}, "shortest_distance_to_its_periodic_images_ang": 2.89}, "parts_of_the_energy_eV": {"straining_the_slab": 1.13, "straining_the_adsorbate": 1.97, "between_its_periodic_images_without_the_slab": -0.09, "joining_the_two_in_those_shapes": -7.0}, "rVV10's_term_within_the_whole_eV": -1.3, "bader_charges_e": {"net_on_the_adsorbate's_atoms": 0.03, "at_its_closest_bonds_before_and_after": {"adsorbate Hf (which had bonds to 4 O)": [2.64, 2.63], "surface O (which had bonds to 3 Cu)": [-1.07, -1.21], "adsorbate O (which had bonds to 1 C and 1 Hf)": [-1.27, -1.2], "surface Cu (which had bonds to 1 O)": [0.33, 0.59]}}, "dipole_of_the_free_adsorbate_debye": 0.11, "shift_of_the_vacuum_level_on_adsorption_eV": -0.73, "other_relaxed_structures": [{"binding": "Its Hf is bonded to 2 O of the surface; 2 of its O are each bonded to 1 Cu of the surface; 1 of its C is bonded to 1 Cu of the surface; 1 of its H is bonded to 1 Cu of the surface.", "closest_bonds": ["adsorbate Hf (which had bonds to 4 O) to surface O (which had bonds to 3 Cu), 2.16 Å", "adsorbate O (which had bonds to 1 C and 1 Hf) to surface Cu (which had bonds to 1 O), 1.86 Å"], "energy_from_the_same_zero_eV": -3.95}], "structure": {"about": "In Å, from the slab's nearest atom, with z along the outward normal.", "cell_ang": [[11.965, 0.0, 0.0], [-5.982, 10.362, 0.0], [0.0, 0.0, 33.0]], "adsorbate": ["Hf -2.64 -0.48 2.21", "C -6.37 1.11 2.89", "C -5.56 -0.17 2.92", "C -6.43 -1.40 3.01", "O -4.70 -0.25 1.75", "H -7.10 1.06 2.06", "H -5.74 1.98 2.74", "H -6.94 1.22 3.82", "H -4.88 -0.13 3.79", "H -7.17 -1.41 2.20", "H -6.97 -1.42 3.96", "H -5.83 -2.31 2.95", "C 0.99 -1.63 3.04", "C 0.33 -0.28 2.91", "C 1.34 0.85 2.80", "O -0.57 -0.27 1.76", "H 0.24 -2.42 3.07", "H 1.58 -1.68 3.96", "H 1.66 -1.81 2.20", "H -0.31 -0.10 3.79", "H 0.85 1.81 2.64", "H 2.01 0.65 1.95", "H 1.95 0.90 3.70", "C -1.98 -4.25 2.73", "C -3.14 -3.38 3.17", "C -3.77 -3.88 4.46", "O -2.71 -2.03 3.35", "H -1.22 -4.31 3.51", "H -1.51 -3.85 1.83", "H -2.32 -5.27 2.50", "H -3.90 -3.40 2.37", "H -3.03 -3.88 5.26", "H -4.60 -3.23 4.76", "H -4.15 -4.89 4.33", "C -1.43 2.72 4.68", "C -2.07 2.47 3.33", "C -3.20 3.45 3.05", "O -2.56 1.14 3.28", "H -0.61 2.02 4.86", "H -2.17 2.60 5.48", "H -1.02 3.73 4.73", "H -1.30 2.59 2.55", "H -3.67 3.23 2.09", "H -2.81 4.47 3.01", "H -3.96 3.39 3.83"], "nearest_atoms_of_the_slab": ["Cu 0.00 0.00 0.00", "Cu -5.34 0.01 0.00", "O -2.61 -1.28 0.28", "O -8.66 -2.01 0.39", "Cu -4.42 2.82 -0.26", "O 0.45 3.56 0.77", "Cu -7.39 2.49 -0.11", "Cu -1.07 2.99 -0.04", "Cu 1.79 -2.75 -0.26", "O -5.96 3.38 0.51", "Cu -1.26 -2.37 -0.38", "Cu 3.22 -0.33 -0.25", "Cu -7.11 -2.71 -0.18", "Cu 1.75 2.61 -0.04", "O 3.11 1.48 -0.55", "Cu -2.67 0.40 -0.55", "O 0.15 -3.53 -0.55", "Cu -0.05 -5.34 -0.21", "Cu -4.01 -2.32 -0.35", "O -2.68 2.26 -0.55", "Cu -2.71 -5.87 -0.49", "O -5.45 -3.42 -0.54", "Cu -5.46 -5.17 0.03", "Cu -1.88 5.33 -0.41", "O 0.29 0.21 -1.82", "O -5.80 0.14 -1.79"]}}, "orbital_levels_from_the_vacuum_eV": {"about": "A thin slab's edges differ from a thick crystal's, and may be those of either face. An empty level within 1.2 eV of the vacuum is left out.", "r²SCAN+rVV10": {"free_adsorbate": {"highest_filled": -6.18}, "clean_slab_on_the_mesh": {"highest_filled": -5.04, "lowest_empty": -4.18}, "with_the_adsorbate_on_the_mesh": {"highest_filled": -4.29, "lowest_empty": -3.36, "shares_of_those_on_the_adsorbate": [0.0, 0.01]}}, "HSE06": {"free_adsorbate": {"highest_filled": -6.97}, "clean_slab_on_the_mesh": {"highest_filled": -5.63, "lowest_empty": -3.61}, "with_the_adsorbate_on_the_mesh": {"highest_filled": -5.01, "lowest_empty": -2.91, "shares_of_those_on_the_adsorbate": [0.01, 0.01]}}}, "runs_below": "They are those on the slab with its adsorbate, and any that ran out of memory. The references' had like inputs, and are left out with their warnings. The first steps were stopped after six on purpose, which the DFT code can call a failure.", "run_times": ["relaxations with a learned potential, and not DFT, 2 runs (141 atoms): 59 to 77 s each on one shared H100.", "search for poses with the learned potential PET-MAD-S 1.6.0 and D3, 2 runs (141 atoms): 2,522 to 2,973 s each on 16 vCPUs (AMD EPYC, Intel Xeon).", "r²SCAN+rVV10 first steps from several poses in the DFT code, 6 runs (141 atoms): 259 to 2,760 s each on 8 vCPUs (AMD EPYC, Intel Xeon).", "r²SCAN+rVV10 relaxation, 8 runs (141 atoms): 319 to 1,260 s each on 8 vCPUs (AMD EPYC, Intel Xeon).", "run in the DFT code that needed more memory, 6 runs: 226 to 976 s each on 8 vCPUs (AMD EPYC, Intel Xeon).", "r²SCAN+rVV10 single point, 4 runs (141 atoms): 146 to 540 s each on 16 vCPUs (AMD EPYC, Intel Xeon).", "rev-vdW-DF2 and RPBE single points (141 atoms): 82 s on 8 vCPUs (AMD EPYC).", "HSE06 single point (141 atoms): 1,195 s on 8 vCPUs (Intel Xeon).", "ωB97M-V single point (141 atoms): 5,305 s on 16 vCPUs (Intel Xeon)."]}